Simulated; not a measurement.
{"material": "amorphous SiO₂/largely crystalline HfO₂ with an oxide layer of 75% C and 25% Ag", "family": "dipole layers between amorphous silica and largely crystalline hafnia", "design": {"dopant": "C", "codopant": "Ag", "share": 25}, "added_cations_1e14_per_cm2": {"Ag": 1.81, "C": 5.44}, "method": "Learned potentials made this structure. NEP89 quenched the two films, and PET-MAD relaxed them, and then, with every mass set to 25 u, melted the middle of the stack at 5000 K, held it at 3200 K for 4.5 ps, cooled it to 1400 K in 9 ps and then to 100 K, and relaxed it. r²SCAN at 500 eV (PAW, Γ point, dipole correction) then relaxed it for up to 12 steps, towards 0.12 eV/Å. Atoms tagged 0 stayed where the potentials put them, and those tagged 2 moved as one body. The undoped stacks' and crystalline oxides' values were calculated beforehand in the DFT code, with the same PAW files. A threshold shift is the vacuum step of a blank, which is the same stack with a layer of HfO₂, less this stack's. In trials with C alone, no chain of bonds joined the silica to the hafnia in 12 of 16 cells. The shift of such a cell is that of two separate faces with the oxide between them, and not of a bonded gate stack. About half of the carbon was free CO₂.", "check_against_measurements": "This method missed its check: for six elements, differences between mean shifts were 0.32 V off, where 0.25 was allowed and predicting no change gives 0.44. That supports a large change's direction, and not its size. The other quantities are unchecked. No measured shift was compared for Ag. No measured shift was compared for C.", "limits": "There is no silicon channel, gate metal or fixed charge, and the layer was put at the interface by hand. The potentials have no explicit long-range electrostatics. PET-MAD's energies favour large dipoles more than r²SCAN's do, so it probably exaggerates differences between layers. The slab's free faces can set its gap. The melt's height is fixed by an assumed volume for each oxide, which the added thickness mostly repeats.", "note": "This is one small glass. Its step scatters from glass to glass by 0.6 to 1.2 V, depending on the layer, so only the mean of many is a prediction. A state's shares are as the DFT code divides it among the atoms, and another division would give other shares.", "zero_of_the_shifts": "The blank only adds HfO₂ to HfO₂, which should shift nothing, yet its vacuum step lies 0.26 ± 0.05 V from that of the stack with no layer, for an unknown cause. So the zero of these shifts is unsure by about that much, and those from the blank were mostly more negative than the measured ones.", "threshold_shift_of_all_cells_V": {"mean": -0.97, "standard_error": 0.121, "cells": 117, "mean_from_the_stack_with_no_layer": -0.696}, "r2SCAN": {"vacuum_step_hafnia_less_silica_eV": -1.649, "slab_gap_eV": 2.446, "highest_filled_state_shares": {"O": 0.32, "Si": 0.01, "Hf": 0.01, "C": 0.01, "Ag": 0.65}, "lowest_empty_state_shares": {"O": 0.4, "Si": 0.0, "Hf": 0.59, "C": 0.01, "Ag": 0.0}, "threshold_shift_V": 0.681, "largest_force_left_eV_per_angstrom": 0.268, "dopants": {"Ag": {"effective_coordination_number": 2.97, "oxygen_bond_angstrom": 2.278, "share_of_its_oxygens_on_Si": 0.4, "share_of_its_oxygens_on_Hf": 0.0}, "C": {"effective_coordination_number": 2.55, "oxygen_bond_angstrom": 1.237, "share_of_its_oxygens_on_Si": 0.0, "share_of_its_oxygens_on_Hf": 0.62}}, "Si_O_Si_bridges": 46, "oxygens_on_one_Si": 4, "O_O_bonds": 0}, "structure_from_the_learned_potentials": {"cell_angstrom": [10.5, 10.5, 30.0], "elements": "O O O Si O O Si O O Si Si Si O O Si Si O Si O Si O Si Si Si O O Si O Si O O O Si Si O O Si O O Si O O Si O O O O O O O O O O Si O Si Si O O Si O O O O O O O O Si O O O O Hf Hf O O O O O O O O Hf Hf O O Hf O O O Hf O O O O Hf Hf O O O O Hf O Hf O O O Hf O Hf Hf O O O O O Hf Hf Hf O O O Hf Hf O O Hf O Hf O O O Hf O Hf O O O O Hf O Hf O O O O C O O C O O C O C Ag O O O O C C Ag O", "tags": "011011110011110001000010000011011101011110111101000011001110011110001010212112212221211212111111112222111222212212111221122122111222221121122211111111111111111111111", "positions_angstrom": [[9.99, 1.163, 5.378], [7.219, 1.342, 10.961], [4.199, 8.644, 12.622], [6.334, 0.602, 7.168], [10.237, 8.219, 9.314], [8.754, 5.193, 12.209], [8.476, 2.308, 10.684], [0.482, 9.576, 11.279], [8.33, 4.993, 7.871], [7.31, 4.896, 9.135], [0.398, 1.537, 9.135], [3.715, 7.571, 9.278], [8.247, 9.495, 10.474], [1.341, 2.496, 10.028], [10.016, 8.405, 7.759], [2.273, 7.023, 6.988], [2.165, 5.665, 6.09], [7.975, 6.523, 11.678], [5.89, 4.426, 8.454], [10.462, 2.546, 6.167], [2.137, 4.033, 8.16], [7.879, 7.685, 5.945], [2.211, 5.449, 12.092], [8.198, 4.75, 6.254], [9.816, 9.944, 7.258], [5.176, 10.099, 6.616], [4.969, 8.501, 6.838], [7.59, 0.715, 6.15], [6.297, 0.452, 13.875], [7.346, 6.138, 10.181], [8.616, 7.689, 7.382], [3.253, 9.042, 16.359], [10.066, 4.415, 11.712], [9.665, 8.771, 10.719], [2.608, 6.528, 8.513], [7.879, 3.612, 9.967], [9.007, 10.452, 5.933], [0.861, 4.743, 12.684], [2.653, 4.63, 10.757], [6.972, 10.423, 10.175], [2.942, 0.12, 11.351], [3.49, 7.952, 6.394], [3.694, 7.221, 12.047], [9.272, 7.519, 11.628], [9.465, 1.358, 9.836], [4.985, 0.707, 12.899], [8.546, 9.016, 5.181], [9.487, 2.866, 11.889], [6.987, 0.029, 8.533], [0.841, 7.789, 7.037], [8.214, 6.169, 5.411], [1.482, 3.083, 5.807], [4.398, 6.948, 10.6], [4.411, 10.137, 11.865], [6.249, 7.796, 6.1], [5.566, 3.624, 7.055], [1.595, 4.048, 9.685], [6.913, 7.056, 12.735], [1.284, 0.2, 9.093], [2.477, 4.132, 6.575], [10.492, 2.224, 7.75], [8.183, 8.343, 15.741], [5.502, 9.916, 10.665], [2.713, 8.75, 9.7], [2.049, 7.066, 11.769], [5.664, 2.043, 7.368], [4.088, 3.887, 6.427], [4.992, 8.235, 8.427], [1.835, 9.895, 10.4], [6.736, 4.058, 6.007], [0.137, 4.712, 10.186], [9.41, 3.754, 5.824], [3.528, 0.37, 22.805], [6.173, 9.987, 19.712], [2.116, 5.627, 23.29], [7.416, 5.818, 21.21], [2.203, 9.014, 21.132], [8.736, 2.128, 24.769], [8.738, 9.124, 24.771], [5.993, 8.978, 18.02], [1.0, 0.377, 23.005], [6.252, 3.878, 23.005], [0.678, 9.128, 24.817], [8.787, 7.318, 20.653], [10.032, 0.376, 24.397], [8.463, 3.506, 16.449], [4.71, 9.156, 20.819], [2.116, 9.127, 23.29], [4.549, 5.734, 16.793], [8.737, 5.628, 24.772], [3.076, 3.336, 18.832], [1.098, 2.397, 19.003], [8.225, 7.475, 18.796], [10.317, 1.789, 20.366], [0.386, 6.788, 19.695], [7.592, 1.986, 21.169], [3.614, 7.438, 20.666], [7.628, 3.903, 20.496], [8.78, 7.371, 22.812], [3.486, 9.124, 24.763], [8.78, 0.372, 22.814], [0.678, 2.128, 24.818], [8.995, 0.439, 20.72], [4.878, 0.969, 19.726], [8.398, 8.957, 17.564], [6.252, 0.379, 23.004], [3.527, 3.874, 22.807], [0.999, 3.877, 23.002], [4.78, 7.377, 24.392], [4.943, 6.732, 19.405], [7.368, 9.128, 23.297], [2.114, 2.128, 23.289], [7.502, 9.142, 21.137], [5.926, 2.127, 24.818], [5.388, 7.37, 15.643], [10.354, 9.172, 17.682], [1.832, 0.343, 19.236], [4.779, 0.376, 24.39], [10.032, 3.876, 24.396], [1.039, 8.955, 19.205], [2.571, 2.213, 21.1], [1.001, 7.376, 23.004], [6.253, 7.378, 23.006], [4.546, 7.603, 17.706], [4.78, 3.876, 24.391], [5.926, 5.626, 24.819], [2.828, 8.008, 18.772], [6.845, 8.347, 14.32], [2.816, 5.588, 21.09], [7.366, 2.128, 23.296], [3.485, 2.125, 24.76], [3.487, 5.628, 24.762], [0.68, 5.626, 24.816], [10.032, 7.376, 24.396], [4.479, 2.698, 17.196], [3.312, 0.296, 20.688], [3.529, 7.372, 22.805], [1.91, 4.545, 15.586], [10.01, 9.136, 20.538], [8.777, 3.875, 22.814], [7.367, 5.628, 23.298], [5.926, 9.129, 24.818], [3.797, 3.881, 20.684], [8.022, 0.078, 18.925], [8.289, 3.568, 18.654], [7.33, 9.89, 13.161], [5.855, 5.277, 15.0], [5.279, 6.041, 15.753], [10.078, 2.614, 17.691], [0.867, 4.604, 19.238], [0.167, 5.496, 19.762], [3.628, 5.798, 12.928], [2.296, 2.108, 17.22], [3.36, 2.684, 17.648], [2.898, 3.007, 14.159], [2.978, 9.816, 15.524], [8.905, 2.899, 14.276], [6.989, 1.8, 14.313], [5.745, 9.919, 15.029], [2.62, 0.052, 14.724], [9.608, 5.246, 20.459], [2.401, 3.768, 14.879], [8.934, 3.233, 17.552], [5.843, 3.107, 15.531], [5.67, 3.89, 20.29]]}, "structure_after_r2SCAN": {"cell_angstrom": [10.5, 10.5, 30.0], "elements": "O O O Si O O Si O O Si Si Si O O Si Si O Si O Si O Si Si Si O O Si O Si O O O Si Si O O Si O O Si O O Si O O O O O O O O O O Si O Si Si O O Si O O O O O O O O Si O O O O Hf Hf O O O O O O O O Hf Hf O O Hf O O O Hf O O O O Hf Hf O O O O Hf O Hf O O O Hf O Hf Hf O O O O O Hf Hf Hf O O O Hf Hf O O Hf O Hf O O O Hf O Hf O O O O Hf O Hf O O O O C O O C O O C O C Ag O O O O C C Ag O", "tags": "011011110011110001000010000011011101011110111101000011001110011110001010212112212221211212111111112222111222212212111221122122111222221121122211111111111111111111111", "positions_angstrom": [[9.99, 1.163, 5.378], [7.208, 1.326, 10.968], [4.206, 8.548, 12.607], [6.334, 0.602, 7.168], [10.202, 8.205, 9.32], [8.772, 5.153, 12.197], [8.462, 2.289, 10.662], [0.465, 9.53, 11.298], [8.33, 4.993, 7.871], [7.31, 4.896, 9.135], [0.389, 1.499, 9.121], [3.717, 7.561, 9.272], [8.226, 9.487, 10.504], [1.35, 2.442, 10.01], [10.016, 8.405, 7.759], [2.273, 7.023, 6.988], [2.165, 5.665, 6.09], [7.965, 6.467, 11.669], [5.89, 4.426, 8.454], [10.462, 2.546, 6.167], [2.137, 4.033, 8.16], [7.879, 7.685, 5.945], [2.212, 5.366, 12.094], [8.198, 4.75, 6.254], [9.816, 9.944, 7.258], [5.176, 10.099, 6.616], [4.969, 8.501, 6.838], [7.59, 0.715, 6.15], [6.169, 0.181, 14.087], [7.369, 6.138, 10.157], [8.616, 7.689, 7.382], [3.157, 8.927, 16.612], [10.074, 4.354, 11.72], [9.636, 8.744, 10.736], [2.608, 6.528, 8.513], [7.876, 3.599, 9.955], [9.007, 10.452, 5.933], [0.869, 4.663, 12.7], [2.665, 4.544, 10.766], [6.953, 10.409, 10.178], [2.934, 0.066, 11.398], [3.49, 7.952, 6.394], [3.68, 7.143, 12.012], [9.221, 7.503, 11.653], [9.448, 1.341, 9.81], [4.97, 0.582, 13.011], [8.546, 9.016, 5.181], [9.465, 2.817, 11.886], [6.987, 0.029, 8.533], [0.841, 7.789, 7.037], [8.214, 6.169, 5.411], [1.482, 3.083, 5.807], [4.395, 6.892, 10.572], [4.406, 10.077, 11.908], [6.249, 7.796, 6.1], [5.566, 3.624, 7.055], [1.601, 3.996, 9.684], [6.815, 6.874, 12.683], [1.265, 0.152, 9.114], [2.477, 4.132, 6.575], [10.492, 2.224, 7.75], [7.847, 7.802, 15.754], [5.489, 9.91, 10.69], [2.717, 8.726, 9.731], [2.034, 6.976, 11.737], [5.664, 2.043, 7.368], [4.088, 3.887, 6.427], [4.992, 8.235, 8.427], [1.823, 9.862, 10.43], [6.736, 4.058, 6.007], [0.148, 4.658, 10.198], [9.41, 3.754, 5.824], [3.281, -0.239, 22.784], [5.899, 9.452, 19.735], [1.869, 5.018, 23.269], [7.155, 5.211, 21.192], [1.93, 8.407, 21.109], [8.49, 1.519, 24.749], [8.491, 8.515, 24.75], [5.74, 8.419, 18.057], [0.754, -0.232, 22.984], [6.005, 3.269, 22.984], [0.432, 8.519, 24.796], [8.526, 6.715, 20.616], [9.785, -0.233, 24.376], [8.344, 3.344, 16.455], [4.428, 8.558, 20.766], [1.87, 8.517, 23.27], [4.337, 5.282, 16.666], [8.49, 5.019, 24.752], [2.818, 2.69, 18.776], [0.791, 1.823, 18.921], [7.958, 6.877, 18.781], [10.049, 1.179, 20.3], [0.116, 6.18, 19.679], [7.326, 1.382, 21.146], [3.329, 6.836, 20.617], [7.323, 3.304, 20.455], [8.533, 6.762, 22.792], [3.24, 8.515, 24.742], [8.533, -0.237, 22.793], [0.431, 1.518, 24.797], [8.738, -0.162, 20.704], [4.599, 0.428, 19.787], [8.088, 8.392, 17.573], [6.006, -0.23, 22.984], [3.28, 3.265, 22.786], [0.752, 3.268, 22.981], [4.533, 6.768, 24.371], [4.641, 6.152, 19.332], [7.121, 8.519, 23.277], [1.868, 1.519, 23.269], [7.231, 8.551, 21.126], [5.679, 1.518, 24.798], [4.986, 7.043, 15.561], [10.048, 8.61, 17.677], [1.562, -0.244, 19.208], [4.532, -0.233, 24.37], [9.785, 3.267, 24.375], [0.756, 8.388, 19.164], [2.276, 1.61, 21.1], [0.755, 6.767, 22.983], [6.006, 6.769, 22.986], [4.256, 7.108, 17.675], [4.533, 3.267, 24.37], [5.68, 5.017, 24.798], [2.529, 7.423, 18.729], [6.545, 8.022, 14.329], [2.551, 4.98, 21.066], [7.12, 1.519, 23.276], [3.238, 1.516, 24.74], [3.24, 5.019, 24.741], [0.433, 5.016, 24.796], [9.785, 6.767, 24.375], [4.192, 1.9, 17.145], [3.019, -0.293, 20.669], [3.282, 6.763, 22.785], [1.342, 4.441, 16.012], [9.751, 8.54, 20.529], [8.53, 3.266, 22.793], [7.12, 5.018, 23.278], [5.68, 8.52, 24.797], [3.493, 3.261, 20.634], [7.754, -0.495, 18.935], [7.947, 2.981, 18.61], [7.179, 9.621, 13.336], [5.734, 5.034, 14.9], [5.042, 5.71, 15.641], [9.781, 2.136, 17.65], [0.638, 3.999, 19.267], [-0.095, 4.893, 19.754], [3.622, 5.738, 12.915], [1.979, 1.48, 17.164], [3.079, 1.989, 17.6], [2.727, 3.226, 14.604], [3.001, 9.605, 15.66], [8.536, 2.705, 14.132], [6.896, 1.421, 14.722], [5.496, 9.601, 15.124], [2.69, -0.253, 14.763], [9.333, 4.629, 20.422], [2.031, 3.829, 15.308], [8.682, 2.843, 17.514], [5.671, 2.911, 15.724], [5.368, 3.302, 20.281]]}, "run_times": ["melt and quench of 2 cells with the learned potential PET-MAD, 64 runs (165 atoms): 2,186 to 5,695 s each on 4 vCPUs (AMD EPYC, Intel Xeon).", "r²SCAN relaxation, 126 runs (165 atoms): 220 to 1,682 s each on 16 vCPUs (AMD EPYC, Intel Xeon).", "HSE06 single point, 4 runs (165 atoms): 579 to 944 s each on 16 vCPUs (AMD EPYC, Intel Xeon)."]}